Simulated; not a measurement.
{"formula": "ScNiSi", "space_group": "Pnma", "property": "surface energy and work function", "of": {"face": "(1 0 1)", "termination": "Sc2Si, with Ni at 0.16 Å beneath it as cut"}, "method": {"name": "r²SCAN on a slab", "program": "dft", "known_error": "In our r²SCAN tests, work functions were 0.2 eV too low on average and up to 0.7 (37 faces of 16 crystals), and five elements' mean surface energies within 21% of measurement; compounds' are untested."}, "notes": ["The slab has no spin, so any moment that Ni would take up at the face is left out.", "The surface stress is rough: in our test on one face of a metal, it went from 0.8 to 1.9 N/m with the mesh and the thickness.", "The cut breaks 16.0 Sc–Ni (2.78 to 3.01 Å), 16.0 Sc–Sc (3.27 to 3.44 Å), 16.0 Sc–Si (2.84 to 2.85 Å) and 5.3 Ni–Si (2.39 Å) bonds per nm², for the two new faces together.", "The slab is bare and stoichiometric. A learned potential (PET-OMat) chose its cut and starting positions, from which r²SCAN relaxed it. A reconstruction may have been missed, and no other thickness was tried."], "values": {"surface_energy_J_per_m2": 1.51, "work_function_eV": 3.34, "tensile_surface_stress_averaged_over_directions_N_per_m": 0.5, "outer_atoms_move_out_from_slab_middle_A": {"Sc": -0.06, "Si": -0.14}}, "structure": {"cell": {"a": 6.413, "b": 3.987, "c": 6.909}, "sites": [["Sc", "4c", 0.0075, 0.25, 0.203], ["Ni", "4c", 0.3172, 0.25, 0.9211], ["Si", "4c", 0.1989, 0.25, 0.5936]], "relaxed_in": "r²SCAN", "starting_structure": "a calculated one from the Materials Project", "slab": {"atoms": 36, "thickness_A": 14.1, "surface_cell": {"a": 3.99, "b": 9.43, "gamma": 90.0}}}, "ground_state": {"method": "r²SCAN", "program": "dft", "energy_above_hull_meV_per_atom": 0, "magnetic_order": "none"}, "run_times": {"this_property": ["The learned potential PET-OMat, first guess at the structure, which DFT may not use (12 atoms): 14 s on 4 vCPUs (AMD EPYC).", "The learned potential PET-OMat, screening and relaxations of candidate slabs, 3 runs (at most 112 atoms): from 46 s (1 face) to 4.9 min (14 faces) on 16 vCPUs (AMD EPYC), summing to 6.4 min.", "r²SCAN relaxation in a fixed cell, 3 runs (cell with vacuum, 5 steps): from 35 s (24 atoms, 60 k-points) to 73 s (36 atoms, 40 k-points) on 16 vCPUs (AMD EPYC), summing to 2.7 min.", "r²SCAN single point, 6 runs: from 24 s (12 atoms, 1,260 k-points) to 52 s (24 atoms, 126 k-points, cell with vacuum) on 16 vCPUs (AMD EPYC), summing to 3.5 min.", "Together these used 3.4 vCPU-hours.", "These runs were for 3 cuts of its faces together."]}}